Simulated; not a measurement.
{"formula": "Mg5Rh2AgIn2", "space_group": "P4/mbm", "property": "relaxed structure and formation energy", "method": {"name": "r²SCAN", "program": "dft", "known_error": "On alloys and other crystals with few anions or none in our tests, it missed measured formation enthalpies by 0.05 eV per atom and volumes by 1.5% on average. Its competing phases and elements may have used any of our builds. Put on one zero, their energies agreed within 0.13 meV per atom in nine of ten, but about one magnetic run in fifty ended in another state."}, "notes": ["A learned potential took the relaxation's first steps, and DFT finished it. No distortion of lower symmetry was looked for, except any that an order of spins or orbitals brings, so the crystal may be unstable against one.", "The hull is built from a list of measured and predicted phases of these elements, in the same method. Most of those were relaxed by a learned potential and then loosely by DFT, which in a few left the potential's cell as it was.", "In our tests the cohesive energies of 22 transition metals missed by 0.4 eV per atom on average, and a compound carries its elements' errors in proportion.", "The states at the Fermi level are averaged over about 0.1 eV.", "A label such as Mg1 counts that element's sites, in the structure's order.", "The formation energy is relative to hcp Mg, fcc Rh, fcc Ag and tetragonal In.", "Our list of phases has no other structure of this formula, so none was compared."], "structure": {"cell": {"a": 9.579, "c": 4.108}, "sites": [["Mg", "2c", 0, 0.5, 0.5], ["Mg", "8j", 0.0791, 0.2049, 0.5], ["Rh", "4g", 0.3796, 0.8796, 0], ["Ag", "2a", 0, 0, 0], ["In", "4g", 0.1716, 0.6716, 0]], "relaxed_in": "r²SCAN", "before_relaxation": {"source": "a calculated one from the Alexandria database", "space_group": "P4/mbm", "cell": {"a": 9.664, "c": 4.135}, "sites": [["Mg", "2c", 0, 0.5, 0.5], ["Mg", "8j", 0.0784, 0.205, 0.5], ["Rh", "4g", 0.3791, 0.8791, 0], ["Ag", "2a", 0, 0, 0], ["In", "4g", 0.1717, 0.6717, 0]]}}, "values": {"formation_energy_eV_per_atom": -0.304, "energy_above_hull_meV_per_atom": 81, "cohesive_energy_eV_per_atom": 3.01, "band_gap_eV": 0.0, "states_at_fermi_level_per_eV_per_atom": 0.32, "unenhanced_sommerfeld_coefficient_mJ_per_K2_per_mol_of_atoms": 0.74, "density_g_per_cm3": 5.86, "volume_Å3_per_atom": 18.84, "magnetic_order": "none", "dimensions_of_bonding": 3, "is_polar": false, "nearest_neighbours_Å": {"Mg–Rh": 2.62, "Rh–In": 2.82, "Mg–Ag": 2.94}, "neighbours": {"Mg1": "4 Rh at 2.62 Å, 4 Mg at 2.93 Å and 4 In at 3.10 Å", "Mg2": "2 Rh at 2.68 Å, 4 Mg (2 at 2.93 and 2 at 2.97 Å), 2 Ag at 2.94 Å and 4 In (2 at 3.17 and 2 at 3.37 Å)", "Rh": "6 Mg (2 at 2.62 and 4 at 2.68 Å) and 3 In (1 at 2.82 and 2 at 2.84 Å)", "Ag": "8 Mg at 2.94 Å and 4 In at 3.55 Å", "In": "3 Rh (1 at 2.82 and 2 at 2.84 Å), 10 Mg (2 at 3.10, 4 at 3.17 and 4 at 3.37 Å) and 2 Ag at 3.55 Å"}, "shortest_distances_of_other_pairs_Å": {"Rh–Rh": 3.26, "Rh–Ag": 3.81}, "lowest_mixture_of_other_formulas": [{"formula": "Mg3RhIn", "space_group": "Cmcm", "share_of_atoms": 0.5, "formation_energy_eV_per_atom": -0.377, "structure_is_by_analogy": true}, {"formula": "MgRhIn", "space_group": "P4_2/mmc", "share_of_atoms": 0.3, "formation_energy_eV_per_atom": -0.513, "structure_is_from": "Alexandria"}, {"formula": "MgAg", "space_group": "Pm-3m", "share_of_atoms": 0.2, "formation_energy_eV_per_atom": -0.211, "structure_is_from": "the Materials Project"}], "energy_above_that_mixture_meV_per_atom": 81}, "notes_on_the_results": {"notes": ["No lower state came from starting with parallel or opposed spins."]}, "run_times": {"relaxation_and_ground_state": ["The learned potential PET-MAD, first guess at the structure, which DFT may not use (20 atoms): 22 s on 4 vCPUs (AMD EPYC).", "r²SCAN single point, 6 runs (20 atoms): from 28 s (90 k-points, light settings) to 65 s (90 k-points, spin-polarised, light settings) on 4 vCPUs (Intel Xeon), summing to 4.5 min.", "r²SCAN single point, 6 runs: from 22 s (20 atoms, 252 k-points) to 61 s (40 atoms, 54 k-points, spin-polarised, light settings) on 16 vCPUs (Intel Xeon), summing to 3.4 min.", "r²SCAN relaxation, 2 runs (20 atoms, 4 steps): 19 s (108 k-points) and 34 s (252 k-points) on 16 vCPUs (Intel Xeon).", "r²SCAN single point with band energies (20 atoms, 112 k-points, bands at 90 k-points): 30 s on 16 vCPUs (Intel Xeon).", "Together these used 96 vCPU-minutes."]}}